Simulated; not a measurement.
{"formula": "Sr3Sn2As4", "space_group": "C2/c", "property": "electric field gradients and quadrupole couplings", "method": {"name": "r²SCAN+rVV10", "program": "dft", "known_error": "In our tests on 74 crystals, 83 quadrupole couplings of various elements lay typically 10% from the measured ones, and within 25% four times in five, though small ones can be far off."}, "notes": ["The gradients are for atoms at rest. Vzz is the tensor's principal value of largest size. A coupling is the size of eQVzz/h, for the isotope's tabulated quadrupole moment Q (Stone, IAEA, INDC(NDS)-0833, 2021). A site's number counts its element's sites in the structure's order.", "Spin–orbit coupling is left out, which can move the gradients at and beside Sn. In our tests it moved some heavy elements' by next to nothing, and Bi's in Bi₂Se₃ by over half."], "caution": "The crystal's structure or ground state is in some doubt; see the notes after the results.", "structure": {"cell": {"a": 9.704, "b": 17.387, "c": 7.518, "beta": 121.9}, "sites": [["Sr", "4e", 0, 0.0615, 0.25], ["Sr", "4e", 0, 0.5619, 0.25], ["Sr", "4e", 0, 0.8159, 0.25], ["Sn", "8f", 0.1655, 0.3252, 0.3452], ["As", "8f", 0.2397, 0.0554, 0.7549], ["As", "8f", 0.2459, 0.1914, 0.2528]], "relaxed_in": "r²SCAN+rVV10", "starting_structure": "a guess, made by putting other elements into another crystal's structure, and relaxing or resizing it with learned potentials"}, "values": {"sites": {"Sr1": {"Vzz_1e21_V_per_m2": -1.67, "asymmetry": 0.44, "isotope": "87Sr", "quadrupole_coupling_size_MHz": 12.3, "highest_NQR_line_MHz": 2.02}, "Sr2": {"Vzz_1e21_V_per_m2": -4.04, "asymmetry": 0.45, "isotope": "87Sr", "quadrupole_coupling_size_MHz": 29.8, "highest_NQR_line_MHz": 4.89}, "Sr3": {"Vzz_1e21_V_per_m2": 2.23, "asymmetry": 0.11, "isotope": "87Sr", "quadrupole_coupling_size_MHz": 16.4, "highest_NQR_line_MHz": 2.73}, "Sn": {"Vzz_1e21_V_per_m2": -11.4, "asymmetry": 0.47}, "As1": {"Vzz_1e21_V_per_m2": 20.9, "asymmetry": 0.08, "Vzz_axis": "towards a neighbouring Sn", "isotope": "75As", "quadrupole_coupling_size_MHz": 157, "highest_NQR_line_MHz": 78.8}, "As2": {"Vzz_1e21_V_per_m2": -19.0, "asymmetry": 0.18, "Vzz_axis": "at 88° to its shortest bond (to Sn)", "isotope": "75As", "quadrupole_coupling_size_MHz": 143, "highest_NQR_line_MHz": 71.9}}}, "ground_state": {"method": "r²SCAN+rVV10", "program": "dft", "energy_above_hull_meV_per_atom": 30, "magnetic_order": "none"}, "notes_on_the_results": {"notes": ["By Löwdin's projections, As1's p orbital along the axis of Vzz holds 1.07 electrons, and the two across it 1.45 each on average; As2's p orbital along the axis of Vzz holds 1.53 electrons, and the two across it 1.18 each on average. These counts move charge from anions to cations, so they compare only between sites with like neighbours, and to about 0.03 electron. In our tests such counts followed large changes of a gradient, but not always those of about 10%.", "The remaining notes are on the crystal's structure and ground state.", "The crystal lies 30 meV per atom above another structure of this formula, one from the Materials Project in space group P2_1/c.", "At its size, the gap in r²SCAN+rVV10 is typically 20 to 40% too narrow, by our tests, and can be under half the real one."]}, "run_times": {"this_property": ["r²SCAN+rVV10 single point with electric field gradients (18 atoms, 80 k-points): 23 s on 16 vCPUs (Intel Xeon).", "r²SCAN+rVV10 single point (18 atoms, 80 k-points): 45 s on 16 vCPUs (Intel Xeon).", "Together these used 18 vCPU-minutes."]}}